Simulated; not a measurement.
{"material": "monolayer PtTe₂ on Td-MoTe₂", "family": "contacts to monolayer semiconductors", "design": {"channel": "1T-PtTe2", "contact": "Td-MoTe2", "face": null}, "system": "monolayer PtTe₂ on Td-MoTe₂", "channel": "PtTe₂", "contact": "Td-MoTe₂", "contact_structure": "Td, of 1T′ sheets", "contact_face": "(001)", "method": "One unstrained sheet on a slab of the contact, relaxed in r²SCAN+rVV10 by our DFT code, with 0.1 eV of Gaussian smearing, from a structure that the learned potential PET-MAD had chosen and relaxed. The free sheet's HSE06 band edges, with spin–orbit shifts from r²SCAN in VASP, are placed by the electrostatic potential at the sheet's innermost atoms. The values are the cells' weighted mean.", "check_against_measurements": {"summary": "Against published spectra of 18 monolayers on clean conductors (such as those of Bruix et al.), hole barriers were 0.20 eV off (root mean square, and 0.64 at worst), and the change from one channel to another 0.13 eV off, while three monolayer transistors' electron barriers (Xing et al. and Liu et al.) were 0.16 to 0.63 eV under the calculated ones. The change from one contact to another is much less sure: in those spectra it was 0.23 eV off, no better than predicting no change (0.20), and in devices, mostly of thicker flakes that were calculated as one sheet, it was 0.34 eV off against 0.42, a gain that rests on one laboratory's series, with only 5 of 14 large calculated changes measured at half their size or more. One more measured contact gave no result, as its relaxation didn't settle. A later comparison, with one spectrum each of MoSSe, WSSe, PtTe₂, phosphorene, arsenene and PbI₂ (such as that of Sakano et al.), was worse: their hole barriers were 0.38 eV off (0.73 for phosphorene), and a change of channel 0.41 eV, against 0.73 for predicting none. Beyond those, only the dichalcogenides of Mo and W, PtSe₂, InSe and GaSe were compared. The other properties, the metallic compounds and most of the other contacts weren't.", "properties": {"electron barrier": {"bar": "missed, with an error of 0.23 eV in a change of contact in spectra, against 0.20 for predicting no change, though it met the bar in devices and, over all the spectra, for a change of channel", "least_change_taken_as_resolved": "0.45 eV"}, "hole barrier": {"bar": "missed, with an error of 0.23 eV in a change of contact in spectra, against 0.20 for predicting no change, though it met the bar in devices and, over all the spectra, for a change of channel", "least_change_taken_as_resolved": "0.45 eV"}}, "failed": {"a barrier's change between two contacts, against spectra": "an error in a change of 0.23 eV, against a bar of 0.40 and 0.20 for predicting no change, though it beat that against devices"}}, "limits": "This is an ideal, clean and static contact to an undoped sheet, unlike a metal that is evaporated straight onto one. The free sheet's edges are moved rigidly, which leaves out the contact's screening of the gap and the mixing of their states. Barriers read from transistors can be far lower. Only pure Fe, Co and Ni have spin, and no charge density wave is looked for, though a contact's free top layer can relax into one. The sheet can shift one thin slab's work function by up to about 0.3 eV.", "caution": "Some of these results are doubtful; see the notes after them.", "definitions": "The electron barrier is the sheet's conduction edge less the Fermi level, and the hole barrier the Fermi level less its valence edge. The spacing is between the two facing planes of atoms. The work of separation parts the two without letting either relax.", "free_sheet": {"structure": "1T", "lattice_A": [3.959, 3.959], "ionisation_energy_eV": 4.578, "electron_affinity_eV": 3.926}, "values": {"electron_barrier_eV": 0.84, "hole_barrier_eV": -0.189, "work_function_of_slab_underside_eV": 4.813, "vacuum_level_change_on_adding_sheet_eV": -0.05, "rigid_work_of_separation_J_per_m2": 0.257, "spacing_between_outer_planes_A": 3.521}, "cells": [{"contact_thickness": "2 layers", "contact_strains": [0.0217, -0.0224], "area_A2": 176.42, "weight": 1, "values": {"electron_barrier_eV": 0.84, "hole_barrier_eV": -0.189, "work_function_of_slab_underside_eV": 4.813, "vacuum_level_change_on_adding_sheet_eV": -0.05, "rigid_work_of_separation_J_per_m2": 0.257, "spacing_between_outer_planes_A": 3.521}, "largest_force_eV_per_A": 0.01, "structure_from_learned_potential": {"cell_A": [[-3.959, 13.713, 0.0], [-9.896, -10.285, 0.0], [0.0, 0.0, 31.562]], "symbols": ["Te", "Pt", "Te", "Te", "Pt", "Te", "Te", "Pt", "Te", "Te", "Pt", "Te", "Te", "Pt", "Te", "Te", "Pt", "Te", "Te", "Pt", "Te", "Te", "Pt", "Te", "Te", "Pt", "Te", "Te", "Pt", "Te", "Te", "Pt", "Te", "Te", "Pt", "Te", "Te", "Pt", "Te", "Te", "Te", "Te", "Te", "Te", "Te", "Te", "Te", "Te", "Te", "Te", "Te", "Te", "Te", "Te", "Te", "Mo", "Mo", "Mo", "Mo", "Mo", "Mo", "Mo", "Mo", "Mo", "Mo", "Mo", "Mo", "Mo", "Mo", "Mo", "Mo", "Te", "Te", "Te", "Te", "Te", "Te", "Te", "Te", "Te", "Te", "Te", "Te", "Te", "Te", "Te", "Te", "Te", "Te", "Te", "Te", "Te", "Te", "Te", "Te", "Te", "Te", "Te", "Te", "Te", "Te", "Te", "Te", "Mo", "Mo", "Mo", "Mo", "Mo", "Mo", "Mo", "Mo", "Mo", "Mo", "Mo", "Mo", "Mo", "Mo", "Mo", "Mo", "Te", "Te", "Te", "Te", "Te", "Te", "Te", "Te", "Te", "Te", "Te", "Te", "Te", "Te", "Te", "Te"], "positions_A": [[-21.202, -3.201, 24.54], [-21.194, -0.887, 23.16], [-19.242, -2.054, 21.753], [-23.189, 0.264, 24.56], [-23.165, 2.551, 23.133], [-21.201, 1.386, 21.721], [-25.163, 3.699, 24.525], [-25.143, 5.968, 23.07], [-23.148, 4.812, 21.659], [-19.188, 0.25, 24.562], [-19.201, 2.528, 23.119], [-17.24, 1.386, 21.662], [-21.172, 3.674, 24.561], [-21.175, 5.95, 23.113], [-19.185, 4.803, 21.7], [-23.167, 7.072, 24.531], [-23.165, 9.375, 23.132], [-21.179, 8.229, 21.712], [-17.222, 3.694, 24.519], [-17.219, 5.98, 23.091], [-15.263, 4.836, 21.653], [-19.198, 7.123, 24.522], [-19.198, 9.402, 23.082], [-17.215, 8.266, 21.646], [-21.168, 10.534, 24.53], [-21.189, 12.819, 23.098], [-19.215, 11.69, 21.64], [-13.267, 3.692, 24.483], [-13.263, 5.974, 23.054], [-11.261, 4.824, 21.643], [-15.228, 7.124, 24.496], [-15.243, 9.414, 23.082], [-13.24, 8.289, 21.673], [-17.225, 10.55, 24.508], [-17.236, 12.839, 23.084], [-15.232, 11.72, 21.696], [-19.216, 13.978, 24.508], [-19.213, 16.263, 23.074], [-17.238, 15.119, 21.666], [-4.539, -4.88, 18.392], [0.374, 0.242, 18.472], [-5.608, -1.544, 18.367], [-0.713, 3.572, 18.371], [-6.679, 1.813, 18.345], [-1.694, 6.896, 18.361], [-7.764, 5.216, 18.136], [-2.751, 10.302, 18.252], [-11.031, 6.289, 17.861], [-6.066, 11.388, 17.838], [-8.083, -4.139, 17.813], [-3.153, 0.999, 17.81], [-9.101, -0.8, 17.808], [-4.189, 4.37, 17.737], [-10.145, 2.598, 17.674], [-5.193, 7.731, 17.606], [-8.716, 7.084, 16.392], [-3.709, 12.173, 16.483], [-5.726, -3.43, 16.417], [-0.779, 1.685, 16.438], [-6.735, -0.078, 16.401], [-1.795, 5.054, 16.383], [-7.734, 3.14, 16.293], [-2.758, 8.294, 16.335], [-7.038, 9.356, 16.2], [-11.996, 4.237, 16.275], [-4.069, -1.133, 16.197], [-9.041, -6.262, 16.214], [-5.098, 2.241, 16.166], [-10.033, -2.908, 16.186], [-6.104, 5.477, 16.086], [-11.01, 0.31, 16.168], [-6.688, -5.539, 14.818], [-1.688, -0.441, 14.86], [-7.683, -2.204, 14.825], [-2.731, 2.918, 14.818], [-8.697, 1.09, 14.742], [-3.745, 6.256, 14.742], [-9.593, 4.775, 14.918], [-4.606, 9.917, 14.93], [-7.074, 7.325, 14.298], [-11.985, 2.181, 14.392], [-4.199, -2.977, 14.203], [-9.138, -8.127, 14.241], [-5.182, 0.353, 14.23], [-10.136, -4.778, 14.231], [-6.216, 3.687, 14.112], [-11.152, -1.438, 14.157], [-10.134, 6.36, 11.125], [-5.186, 11.502, 11.125], [-7.165, -3.925, 11.125], [-2.217, 1.217, 11.125], [-8.155, -0.497, 11.125], [-3.206, 4.645, 11.125], [-9.144, 2.931, 11.125], [-4.196, 8.074, 11.125], [-7.689, 8.922, 10.524], [-12.637, 3.78, 10.524], [-4.72, -1.362, 10.524], [-9.668, -6.505, 10.524], [-5.709, 2.066, 10.524], [-10.658, -3.077, 10.524], [-6.699, 5.494, 10.524], [-11.647, 0.352, 10.524], [-6.062, -5.464, 9.166], [-1.114, -0.322, 9.166], [-7.052, -2.036, 9.166], [-2.104, 3.107, 9.166], [-8.042, 1.392, 9.166], [-3.094, 6.535, 9.166], [-9.031, 4.821, 9.166], [-4.083, 9.963, 9.166], [-7.704, -7.795, 8.955], [-2.756, -2.652, 8.955], [-8.694, -4.367, 8.955], [-3.745, 0.776, 8.955], [-9.683, -0.938, 8.955], [-4.735, 4.204, 8.955], [-10.673, 2.49, 8.955], [-5.725, 7.632, 8.955], [-8.056, 6.959, 7.565], [-13.004, 1.817, 7.565], [-5.087, -3.325, 7.565], [-10.035, -8.468, 7.565], [-6.076, 0.103, 7.565], [-11.024, -5.039, 7.565], [-7.066, 3.531, 7.565], [-12.014, -1.611, 7.565], [-7.6, -5.908, 7.0], [-2.652, -0.765, 7.0], [-8.589, -2.48, 7.0], [-3.641, 2.663, 7.0], [-9.579, 0.949, 7.0], [-4.631, 6.091, 7.0], [-10.569, 4.377, 7.0], [-5.62, 9.519, 7.0]]}, "structure_after_dft": {"cell_A": [[-3.959, 13.713, 0.0], [-9.896, -10.285, 0.0], [0.0, 0.0, 31.562]], "symbols": ["Te", "Pt", "Te", "Te", "Pt", "Te", "Te", "Pt", "Te", "Te", "Pt", "Te", "Te", "Pt", "Te", "Te", "Pt", "Te", "Te", "Pt", "Te", "Te", "Pt", "Te", "Te", "Pt", "Te", "Te", "Pt", "Te", "Te", "Pt", "Te", "Te", "Pt", "Te", "Te", "Pt", "Te", "Te", "Te", "Te", "Te", "Te", "Te", "Te", "Te", "Te", "Te", "Te", "Te", "Te", "Te", "Te", "Te", "Mo", "Mo", "Mo", "Mo", "Mo", "Mo", "Mo", "Mo", "Mo", "Mo", "Mo", "Mo", "Mo", "Mo", "Mo", "Mo", "Te", "Te", "Te", "Te", "Te", "Te", "Te", "Te", "Te", "Te", "Te", "Te", "Te", "Te", "Te", "Te", "Te", "Te", "Te", "Te", "Te", "Te", "Te", "Te", "Te", "Te", "Te", "Te", "Te", "Te", "Te", "Te", "Mo", "Mo", "Mo", "Mo", "Mo", "Mo", "Mo", "Mo", "Mo", "Mo", "Mo", "Mo", "Mo", "Mo", "Mo", "Mo", "Te", "Te", "Te", "Te", "Te", "Te", "Te", "Te", "Te", "Te", "Te", "Te", "Te", "Te", "Te", "Te"], "positions_A": [[-21.218, -3.211, 24.568], [-21.201, -0.906, 23.195], [-19.243, -2.069, 21.803], [-23.192, 0.241, 24.582], [-23.17, 2.53, 23.184], [-21.208, 1.372, 21.776], [-25.162, 3.682, 24.565], [-25.148, 5.953, 23.135], [-23.151, 4.799, 21.752], [-19.202, 0.233, 24.584], [-19.212, 2.511, 23.166], [-17.244, 1.375, 21.736], [-21.18, 3.645, 24.599], [-21.183, 5.932, 23.192], [-19.204, 4.794, 21.775], [-23.181, 7.065, 24.581], [-23.174, 9.364, 23.192], [-21.186, 8.209, 21.816], [-17.233, 3.674, 24.557], [-17.227, 5.958, 23.146], [-15.273, 4.811, 21.716], [-19.193, 7.098, 24.575], [-19.204, 9.383, 23.161], [-17.234, 8.247, 21.727], [-21.18, 10.526, 24.576], [-21.196, 12.804, 23.152], [-19.216, 11.668, 21.736], [-13.276, 3.681, 24.524], [-13.273, 5.955, 23.103], [-11.268, 4.806, 21.723], [-15.236, 7.104, 24.525], [-15.251, 9.393, 23.13], [-13.252, 8.267, 21.733], [-17.222, 10.532, 24.55], [-17.239, 12.821, 23.149], [-15.242, 11.703, 21.762], [-19.224, 13.96, 24.55], [-19.222, 16.245, 23.138], [-17.248, 15.106, 21.747], [-4.598, -5.035, 18.196], [0.312, 0.093, 18.266], [-5.61, -1.615, 18.246], [-0.704, 3.514, 18.254], [-6.654, 1.823, 18.227], [-1.691, 6.91, 18.243], [-7.627, 5.26, 18.176], [-2.654, 10.344, 18.254], [-11.029, 6.126, 17.657], [-6.082, 11.229, 17.651], [-8.058, -4.179, 17.678], [-3.131, 0.956, 17.669], [-9.057, -0.764, 17.687], [-4.136, 4.384, 17.63], [-10.048, 2.683, 17.665], [-5.106, 7.799, 17.612], [-8.691, 6.806, 16.252], [-3.72, 11.919, 16.325], [-5.712, -3.489, 16.292], [-0.769, 1.638, 16.318], [-6.706, -0.081, 16.309], [-1.764, 5.051, 16.294], [-7.704, 3.353, 16.27], [-2.737, 8.476, 16.3], [-7.037, 9.115, 16.034], [-12.0, 3.982, 16.098], [-4.07, -1.178, 16.08], [-9.036, -6.304, 16.096], [-5.078, 2.245, 16.073], [-10.014, -2.9, 16.098], [-6.068, 5.682, 16.027], [-11.0, 0.528, 16.099], [-6.691, -5.619, 14.731], [-1.709, -0.498, 14.757], [-7.669, -2.206, 14.749], [-2.716, 2.918, 14.742], [-8.659, 1.207, 14.742], [-3.693, 6.357, 14.72], [-9.659, 4.651, 14.726], [-4.665, 9.798, 14.735], [-7.138, 7.235, 14.083], [-12.076, 2.089, 14.159], [-4.173, -3.044, 14.114], [-9.12, -8.191, 14.152], [-5.162, 0.358, 14.136], [-10.104, -4.769, 14.142], [-6.149, 3.78, 14.106], [-11.08, -1.347, 14.148], [-10.134, 6.36, 11.164], [-5.186, 11.502, 11.164], [-7.165, -3.925, 11.164], [-2.217, 1.217, 11.164], [-8.155, -0.497, 11.164], [-3.206, 4.645, 11.164], [-9.144, 2.931, 11.164], [-4.196, 8.074, 11.164], [-7.689, 8.922, 10.557], [-12.637, 3.78, 10.557], [-4.72, -1.362, 10.557], [-9.668, -6.505, 10.557], [-5.709, 2.066, 10.557], [-10.658, -3.077, 10.557], [-6.699, 5.494, 10.557], [-11.647, 0.352, 10.557], [-6.062, -5.464, 9.221], [-1.114, -0.322, 9.221], [-7.052, -2.036, 9.221], [-2.104, 3.107, 9.221], [-8.042, 1.392, 9.221], [-3.094, 6.535, 9.221], [-9.031, 4.821, 9.221], [-4.083, 9.963, 9.221], [-7.704, -7.795, 8.997], [-2.756, -2.652, 8.997], [-8.694, -4.367, 8.997], [-3.745, 0.776, 8.997], [-9.683, -0.938, 8.997], [-4.735, 4.204, 8.997], [-10.673, 2.49, 8.997], [-5.725, 7.632, 8.997], [-8.056, 6.959, 7.638], [-13.004, 1.817, 7.638], [-5.087, -3.325, 7.638], [-10.035, -8.468, 7.638], [-6.076, 0.103, 7.638], [-11.024, -5.039, 7.638], [-7.066, 3.531, 7.638], [-12.014, -1.611, 7.638], [-7.6, -5.908, 7.058], [-2.652, -0.765, 7.058], [-8.589, -2.48, 7.058], [-3.641, 2.663, 7.058], [-9.579, 0.949, 7.058], [-4.631, 6.091, 7.058], [-10.569, 4.377, 7.058], [-5.62, 9.519, 7.058]]}}], "notes_on_the_results": {"notes": ["a negative hole barrier means that there is none, and its size is overstated, by up to 0.33 eV, since in the slab's own method, which has no spin–orbit coupling, that band begins to fill so much later"]}, "run_times": ["starting structure from the learned potential PET-MAD (135 atoms): 110 s on 16 vCPUs (AMD EPYC).", "r²SCAN+rVV10 relaxation in our DFT code, 2 runs (135 atoms): 3,652 to 5,721 s each on 60 vCPUs (AMD EPYC, Intel Xeon).", "r²SCAN+rVV10 single point in our DFT code (135 atoms): 514 s on 60 vCPUs (Intel Xeon).", "r²SCAN+rVV10 single points on the whole and its two parts in our DFT code (135 atoms): 384 s on 60 vCPUs (Intel Xeon)."]}